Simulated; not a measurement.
{"formula": "Gd2Ni12P7", "space_group": "P-6", "property": "relaxed structure and formation energy", "method": {"name": "r²SCAN", "program": "dft", "known_error": "On compounds other than oxides and halides in our tests, it missed measured formation enthalpies by 0.06 eV per atom and volumes by 1.6% on average. Its competing phases and elements may have used any of our builds. Put on one zero, their energies agreed within 0.13 meV per atom in nine of ten, but about one magnetic run in fifty ended in another state."}, "notes": ["A learned potential took the relaxation's first steps, and DFT finished it. No distortion of lower symmetry was looked for, except any that an order of spins or orbitals brings, so the crystal may be unstable against one.", "The hull is built from a list of measured and predicted phases of these elements, in the same method. Most of those were relaxed by a learned potential and then loosely by DFT, which in a few left the potential's cell as it was.", "In our tests the cohesive energies of 22 transition metals missed by 0.4 eV per atom on average, and a compound carries its elements' errors in proportion.", "The states at the Fermi level are averaged over about 0.1 eV.", "A label such as Gd1 counts that element's sites, in the structure's order.", "Our list of phases has no other structure of this formula, so none was compared.", "r²SCAN can choose the wrong magnetic order in a metal."], "caution": "Some of these results are doubtful; see the notes after them.", "values": {"formation_energy_eV_per_atom": -0.793, "energy_above_hull_meV_per_atom": 0, "cohesive_energy_eV_per_atom": 4.96, "band_gap_eV": 0.0, "states_at_fermi_level_per_eV_per_atom": 0.47, "unenhanced_sommerfeld_coefficient_mJ_per_K2_per_mol_of_atoms": 1.11, "density_g_per_cm3": 7.95, "volume_Å3_per_atom": 12.29, "magnetic_order": "ferrimagnetic", "kind_of_order_is_decided_in_this_method": false, "net_moment_μB_per_formula_unit": 0.03, "dimensions_of_bonding": 3, "is_polar": false, "nearest_neighbours_Å": {"Ni–P": 2.13, "Gd–P": 2.87}, "neighbours": {"Gd1": "6 P at 2.89 Å, 12 Ni (6 at 3.01, 3 at 3.07 and 3 at 3.19 Å) and 2 Gd at 3.69 Å [GdP₆ trigonal prism; 3 more P at 3.70 Å]", "Gd2": "6 P at 2.87 Å, 9 Ni (6 at 2.95 and 3 at 3.10 Å) and 2 Gd at 3.69 Å [GdP₆ trigonal prism; 3 more P at 3.69 Å]", "Ni1 and Ni3": "4 P at 2.25 to 2.35 Å, 5 Ni at 2.47 to 2.82 Å and 3 Gd at 2.95 to 3.19 Å [NiP₄ tetrahedron, angles 106 to 115°]", "Ni2": "4 P (1 at 2.13, 1 at 2.20 and 2 at 2.31 Å), 7 Ni at 2.47 to 2.69 Å and 1 Gd at 3.07 Å [NiP₄ tetrahedron, angles 98 to 114°]", "Ni4": "5 P (1 at 2.27, 2 at 2.48 and 2 at 2.57 Å) and 9 Ni at 2.62 to 2.87 Å", "P1": "9 Ni (3 at 2.13 and 6 at 2.48 Å)", "P2": "7 Ni (5 at 2.20 to 2.27 and 2 at 2.57 Å) and 2 Gd at 2.87 Å", "P3": "7 Ni at 2.26 to 2.35 Å and 2 Gd at 2.89 Å"}, "lowest_mixture_of_other_formulas": [{"formula": "GdNi5P3", "space_group": "Cmcm", "share_of_atoms": 0.857, "formation_energy_eV_per_atom": -0.828, "structure_is_by_analogy": true}, {"formula": "Ni2P", "space_group": "Fm-3m", "share_of_atoms": 0.143, "formation_energy_eV_per_atom": -0.524, "structure_is_from": "Alexandria"}], "energy_above_that_mixture_meV_per_atom": -8}, "structure": {"cell": {"a": 8.992, "c": 3.686}, "sites": [["Gd", "1a", 0, 0, 0], ["Gd", "1d", "1/3", "2/3", 0.5], ["Ni", "3j", 0.099, 0.394, 0], ["Ni", "3j", 0.3935, 0.2108, 0], ["Ni", "3k", 0.0469, 0.7626, 0.5], ["Ni", "3k", 0.5476, 0.1211, 0.5], ["P", "1e", "2/3", "1/3", 0], ["P", "3j", 0.0727, 0.6298, 0], ["P", "3k", 0.2647, 0.0381, 0.5]], "relaxed_in": "r²SCAN", "before_relaxation": {"source": "a calculated one from the Open Quantum Materials Database", "space_group": "P-6", "cell": {"a": 9.037, "c": 3.695}, "sites": [["Gd", "1a", 0, 0, 0], ["Gd", "1d", "1/3", "2/3", 0.5], ["Ni", "3j", 0.1005, 0.3936, 0], ["Ni", "3j", 0.3927, 0.2102, 0], ["Ni", "3k", 0.0473, 0.7629, 0.5], ["Ni", "3k", 0.5461, 0.1181, 0.5], ["P", "1e", "2/3", "1/3", 0], ["P", "3j", 0.0723, 0.6276, 0], ["P", "3k", 0.263, 0.038, 0.5]]}}, "notes_on_the_results": {"notes": ["Another order lies about as low in the rougher runs, and the net moment is small, so the kind of order isn't decided.", "Through its 6 P, each Gd shares faces with 2 Gd, edges with 12 Ni, and corners with 18 Ni. Through their 4 P, Ni1 and Ni3 each share edges with 3 Gd and 5 Ni, and corners with 2 Gd and 14 Ni (Ni–P–Ni 106 to 147°). Through its 4 P, Ni2 shares edges with 1 Gd and 7 Ni, and corners with 4 Gd and 12 Ni (Ni–P–Ni 106 to 147°). Through its 5 P, Ni4 shares edges with 1 Gd and 11 Ni, and corners with 4 Gd and 12 Ni (Ni–P–Ni 109 to 141°).", "The formation energy is relative to ferromagnetic hcp Gd, ferromagnetic fcc Ni and black P (measured enthalpies usually start from red P or else from white P, which lies higher).", "The Ni₂P in the mixture lies 33 meV per atom below a measured form, which is in space group P-62m (COD 1537576).", "The relaxed crystal is itself among the listed phases, one built by analogy with a form of Tb₂Ni₁₂P₇.", "Its opposed Gd moments are equal, as in an antiferromagnet, and it counts as ferrimagnetic only because no symmetry relates their sites."]}, "run_times": {"relaxation_and_ground_state": ["The learned potential PET-OMat, first guess at the structure, which DFT may not use (21 atoms): 9 s on 4 vCPUs (AMD EPYC).", "r²SCAN single point (21 atoms, 63 k-points, spin-polarised): 40 s on 4 vCPUs (Intel Xeon).", "r²SCAN single point, 11 runs (spin-polarised): from 15 s (21 atoms, 275 k-points, light settings) to 4.1 min (42 atoms, 252 k-points) on 16 vCPUs (AMD EPYC), summing to 14 min.", "r²SCAN relaxation (21 atoms, 160 k-points, spin-polarised, 5 steps): 27 s on 16 vCPUs (AMD EPYC).", "r²SCAN single point with band energies (21 atoms, 504 k-points, bands at 132 k-points, spin-polarised): 61 s on 16 vCPUs (AMD EPYC).", "Together these used 4.2 vCPU-hours."]}}